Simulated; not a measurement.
{"formula": "NbRhZn", "space_group": "Imm2", "property": "optical response and colour of a metal", "method": {"name": "r²SCAN", "program": "dft", "known_error": "In our tests on 21 metals, its reflectance near 633 nm missed the measured one by 4 percentage points in the median, but by 19 to 28 in copper, TiN and AuAl₂, and in an earlier test by 38 in VN."}, "notes": ["The spectrum is that of independent particles, without local fields or spin–orbit coupling. The free electrons' damping isn't calculated, but taken as 0.1 eV. The transitions between bands are smeared by 0.1 eV, and their lifetimes, which would smooth peaks and dips, are left out.", "A reflectance is a flat surface's at normal incidence, and the colour is that of its mirror reflection in daylight. They and ε are means over polarisations. The film is free-standing and has that mean ε, and the sunlight is AM1.5G. The sphere is far smaller than the wavelength, and a value for a range is a mean over photon energy. The dip is the lowest clear local minimum from 390 to 750 nm, and its place is only rough.", "The lowest plasmon is taken as the first energy at which ε₁ rises through zero with an ε₂ under 2, or under 5 if that zero is sharp. The strongest peak of energy loss can lie far higher. Over 8 eV ε₁ often grazes zero, so the plasmon can be many eV wide, and another zero could have counted. Its energy hasn't been tested against measurement."], "values": {"unscreened_plasma_energy_of_free_electrons_eV": 5.09, "least_unscreened_plasma_energy_over_polarisations_eV": 3.56, "polarisation_of_plasmon_and_onset": "along a", "lowest_plasmon_eV": 13.14, "interband_onset_eV": null, "reflectance_percent": {"450 nm": 48, "550 nm": 50, "633 nm": 53, "650 nm": 53}, "permittivity_at_633_nm": {"ε1": 3.6, "ε2": 20}, "dip_in_reflectance": {"wavelength_nm": 520, "reflectance_percent": 48}, "interband_ε2": {"0.5 eV": 46, "0.75 eV": 37, "1 eV": 37, "1.25 eV": 33, "1.5 eV": 21, "2 eV": 20, "3 eV": 20, "5 eV": 11}, "colour_CIELAB": {"L*": 76, "a*": 2, "b*": 1, "C*": 2}, "sunlight_absorbed_by_an_opaque_piece_percent": 41, "daylight_through_a_10_nm_film_percent": 23, "width_of_hyperbolic_range_eV": 0.0, "absorption_of_a_small_sphere_in_water_um2_per_um3": {"400 to 700 nm": 12, "700 to 1350 nm": 5.0}, "mean_interband_ε2_from_800_to_2500_nm": 34}, "structure": {"cell": {"a": 2.833, "b": 3.862, "c": 8.215}, "sites": [["Nb", "2a", 0, 0, 0], ["Rh", "2a", 0, 0, 0.3261], ["Zn", "2a", 0, 0, 0.6708]], "relaxed_in": "r²SCAN", "starting_structure": "a calculated one from the Alexandria database"}, "ground_state": {"method": "r²SCAN", "program": "dft", "energy_above_hull_meV_per_atom": 90, "magnetic_order": "none"}, "notes_on_the_results": {"notes": ["The free electrons' plasma energy is 5.09 eV (6.0 along a, 5.4 along b and 3.6 along c). The plasmon is given for light polarised along a, where the crystal conducts best. That polarisation's ε₁ first rises through zero at 1.72 eV, but with an ε₂ of 16 that is too damped to count as a plasmon. The lowest zero that is sharp, or has little loss, is the plasmon at 13.14 eV.", "For light polarised along a, the ε₂ of the transitions between bands is already over 1 at 0.3 eV, the lowest energy that is looked at, so no onset is given. A clear window, in which it stays under 1 just above the plasmon, is looked for only where the plasmon lies under 5 eV.", "At 633 nm, by axis, ε is 2.6 + 17i along a, −3.1 + 15i along b and 11 + 29i along c. Depending on the polarisation, it reflects 48% along a, 54% along b and 56% along c, a contrast of 7 points by the unrounded values.", "The absorption of a small sphere of it in water has no strong, clear peak between 0.5 and 5 eV, but rises to 45 μm² per μm³ by 5 eV. The sphere's plasmon needs ε₁ near −3.5 and a small ε₂.", "From 0.47 eV to 2.25 eV, ε₁ is negative for one polarisation and positive for another, and that is the widest of several such stretches. But to count as hyperbolic it has to be larger in size than ε₂ in both, and no such range is 0.05 eV wide. Within that stretch it comes nearest at 0.78 eV, where ε is −27 + 46i along a, −35 + 51i along b and 22 + 31i along c."]}, "run_times": {"this_property": ["r²SCAN single point with independent-particle optics (3 atoms, 1,296 k-points, 47 bands, k·p interpolation between the k-points): 53 s on 4 vCPUs (Intel Xeon)."]}}